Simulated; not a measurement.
{"series": "Substitutional Pt at the 30° Shockley partial in diamond-cubic elements", "what_changes": "the host", "about": "These values are gathered from the members' own records, and the series may have further members that aren't given here. A pair of members is compared in the methods that have both. The methods disagree on it if two put it in opposite orders, each by more than any stated margin, and it's otherwise too close to tell if one is within that margin. Signs are counted likewise. A percentage is null where the mean size is within the margin. Agreement between methods doesn't show that they're right.", "quantities": [{"quantity": "the binding energy at the best place found, with the Fermi level at mid-gap unless a note says otherwise, in eV (positive for attraction)", "methods_and_checks": ["Plane-wave PAW DFT, on periodic arrays of dislocations 1 to 4 nm apart. r²SCAN relaxed the structures, and the other methods are single points. This kind of calculation missed its small check against measurements. In Si, r²SCAN binds neutral O 44% and neutral B 90% more strongly than measured, and neutral Au 53% more weakly, though measurements average over sites. A weaker check of sites, mostly against images of nitride alloys, passed with 9 of 10: in eight cases in GaN, AlN and diamond (four from one experiment) r²SCAN puts the solute on the observed side of the core, as its size alone would, and in GaN it picks the dislocation that gathers more Al, but not the one that gathers more Mg. Binding energies in other hosts, and the charge levels, are unchecked."], "members": [{"member": "Si", "r²SCAN": 1.05, "HSE06": 1.16, "dielectric-dependent r²SCAN hybrid": 1.1}, {"member": "Ge", "note": "Its charge is −1 at the core and 0 in the perfect crystal. Its record lists doubts.", "r²SCAN": 0.92, "HSE06": 1.11, "dielectric-dependent r²SCAN hybrid": 1.0}], "agreement": {"margin": 0.03, "all methods": {"on_each_member's_sign": {"agree": 2, "disagree": 0}, "on_each_pair's_order": {"agree": 1, "disagree": 0}}, "HSE06 against r²SCAN": {"on_each_member's_sign": {"agree": 2, "disagree": 0}, "on_each_pair's_order": {"agree": 1, "disagree": 0}, "mean_difference": 0.15, "mean_absolute_difference_as_percent_of_the_mean_size": 15.2, "mean_absolute_difference_in_changes_between_members_as_percent_of_their_mean_size": 61.5}, "dielectric-dependent r²SCAN hybrid against r²SCAN": {"on_each_member's_sign": {"agree": 2, "disagree": 0}, "on_each_pair's_order": {"agree": 1, "disagree": 0}, "mean_difference": 0.065, "mean_absolute_difference_as_percent_of_the_mean_size": 6.6, "mean_absolute_difference_in_changes_between_members_as_percent_of_their_mean_size": 23.1}}}]}